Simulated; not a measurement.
{"formula": "CaGa2Te4", "space_group": "Cccm", "property": "spin–orbit splittings at the band edges", "method": {"name": "r²SCAN with spin–orbit coupling", "program": "dft", "known_error": "In our tests on 11 semiconductors with no atom heavier than tellurium, r²SCAN's split-off energies were typically 5% under the measured ones (in Carrier and Wei, arXiv:cond-mat/0403409), while its gaps are usually too narrow, and its spin splittings have had only one test against measurement (Sakano et al., arXiv:1205.3005)."}, "notes": ["The bands, and so the gap, were made self-consistent with spin–orbit coupling, with no atom moved.", "The crystal has an inversion, which with time reversal keeps every level twofold, so no band's spins are split.", "Coordinates of k are in the reciprocal axes of the conventional cell.", "The remaining notes are on the crystal's structure and ground state.", "Without spin–orbit coupling, a narrow gap in r²SCAN+rVV10 of a compound of Sb, Te, Hg or Tl can be too wide as well as too narrow."], "values": {"r²SCAN_gap_without_the_coupling_eV": 0.55, "r²SCAN_gap_with_the_coupling_eV": 0.44, "valence_top_at": "near k = (0, 0, 0.38)", "conduction_bottom_at": "zone-boundary point k = (0, 1, 0)", "valence_spin_splitting_meV": 0, "valence_spin_splitting_coefficient_α_eV_Å": 0, "conduction_spin_splitting_meV": 0, "conduction_spin_splitting_coefficient_α_eV_Å": 0}, "structure": {"cell": {"a": 6.717, "b": 11.368, "c": 11.401}, "sites": [["Ca", "4a", 0, 0, 0.25], ["Ga", "8l", 0.0018, 0.2611, 0], ["Te", "8k", 0.25, 0.25, 0.1786], ["Te", "8l", 0.2323, 0.9277, 0]], "relaxed_in": "r²SCAN+rVV10", "starting_structure": "a calculated one, made by putting other elements into a structure from the Materials Project or the Crystallography Open Database and relaxing it with the learned potential PET-OMat"}, "ground_state": {"method": "r²SCAN+rVV10", "program": "dft", "energy_above_hull_meV_per_atom": 22, "magnetic_order": "none"}, "notes_on_the_results": {"notes": ["Without the coupling, neither edge is a threefold level that lies clear of the other bands, so no split-off energy is given."]}, "run_times": {"this_property": ["r²SCAN single point, 2 runs (14 atoms): 14 s (24 k-points) and 29 s (108 k-points) on 4 vCPUs (AMD EPYC).", "r²SCAN single point with band energies (14 atoms, 48 k-points, bands at 56 k-points): 13 s on 16 vCPUs (AMD EPYC).", "r²SCAN single point with band energies (14 atoms, 48 k-points, bands at 16 k-points): 25 s on 4 vCPUs (AMD EPYC).", "r²SCAN+SOC single point with band energies (14 atoms, 32 k-points, with a search for the band edges over many further k-points): 41 s on 16 vCPUs (AMD EPYC).", "Together these used 19 vCPU-minutes."]}}